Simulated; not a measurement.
{"formula": "RbLiFe2Cl8", "space_group": "C2/m", "property": "effective masses", "method": {"name": "r²SCAN+U+rVV10 without spin–orbit coupling or phonons, as the bare bands' conductivity masses, averaged over each edge's carriers at 300 K", "program": "The DFT code and BoltzTraP2 26.3.1"}, "notes": ["A carrier's mass is the harmonic mean over directions.", "The distance to the next band is the least at one k-point, among the states within 0.1 eV of the edge.", "The masses are averaged over magnetic domains.", "The moments are held in their order, which a real crystal may have lost at 300 K. Another order, even of nearly the same energy, can halve or double a heavy mass.", "Values are capped at 50 mₑ. A heavier mass is only rough, and the interpolation's noise can make it far too light.", "These masses can depend strongly on the U, and with the same U two codes differed by a quarter in one of our tests. Real carriers in such a crystal may hop as small polarons, which are left out.", "The remaining notes are on the crystal's structure and ground state.", "In our tests on five chlorides and bromides, the gap in r²SCAN with a U was up to 1.5 eV too narrow.", "r²SCAN+U+rVV10 can choose the wrong magnetic order, or give one to a crystal that really has none."], "caution": "Some of these results are doubtful; see the notes after them.", "values": {"electron_mass_mₑ": 33, "electron_masses_by_direction_mₑ": {"normal to the bc plane": 26, "along b": 36, "along c": 44}, "electron_density_of_states_mass_mₑ": 16, "effective_density_of_conduction_states_at_300_K_per_cm3": 1.6e+21, "distance_to_the_next_conduction_band_of_its_spin_eV": 0.0, "hole_mass_mₑ": 4.3, "hole_masses_by_direction_mₑ": {"along b": 1.9, "at 3° from a": 7.0, "at 3° from the normal to the ab plane": "over 50"}, "hole_density_of_states_mass_mₑ": 5.2, "effective_density_of_valence_states_at_300_K_per_cm3": 3e+20, "distance_to_the_next_valence_band_of_its_spin_eV": 0.02}, "structure": {"cell": {"a": 10.13, "b": 7.153, "c": 9.167, "beta": 100.13}, "sites": [["Rb", "2a", 0, 0, 0], ["Li", "2c", 0, 0, 0.5], ["Fe", "4i", 0.3985, 0, 0.709], ["Cl", "4i", 0.2467, 0, 0.5063], ["Cl", "4i", 0.3196, 0, 0.9184], ["Cl", "8j", 0.0291, 0.2503, 0.7075]], "relaxed_in": "r²SCAN+U+rVV10 (U = 2.5 eV on Fe)", "starting_structure": "a calculated one from the Alexandria database"}, "ground_state": {"method": "r²SCAN+U+rVV10", "program": "dft", "energy_above_hull_meV_per_atom": 26, "magnetic_order": "antiferromagnetic"}, "notes_on_the_results": {"notes": ["Holes: 1.88 mₑ along b, 7.03 at 3° from a and 58 at 3° from the normal to the ab plane, with a harmonic mean of 4.34. Their density-of-states mass, with all bands and valleys, is 5.24 mₑ. At the edge's own wavevector, the next band of its spin lies 0.10 eV lower. Among the states within 0.1 eV of the edge, that vertical distance falls to about 0.02 eV.", "The magnetic cell is twice as large as the crystal's primitive cell. That folds the bands, so the next band can be the same one, brought from another wavevector.", "A check of the slopes at some points suggests that the interpolation makes the electrons about 9% too heavy."], "on_the_method": {"known_error": "We have no test on magnets or on bands as narrow as its electrons' and holes', whose masses depend strongly on the functional and the U, and whose real carriers often hop as small polarons."}}, "run_times": {"this_property": ["r²SCAN+U+rVV10 single point with band energies, 5 runs (24 atoms, 64 k-points, spin-polarised): from 27 s (bands at 52 k-points) to 2.8 min (bands at 320 k-points) on 16 vCPUs, summing to 6.7 min.", "BoltzTraP2, band interpolation and Boltzmann transport (24 atoms, 36 bands, 366 irreducible k-points): 17 s on 4 vCPUs (AMD EPYC).", "Together these used 1.8 vCPU-hours."]}}